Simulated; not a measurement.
{"formula": "Ba4NdMn3O12", "space_group": "R-3m", "property": "plasma frequency and Fermi velocity", "method": {"name": "r²SCAN+U (U = 1.7 eV on Mn)", "program": "Our DFT code and BoltzTraP2 26.3.1", "known_error": "In our tests on 28 metals, its plasma frequencies missed the measured ones by 13% in the median and were mostly too high, most of all in the magnets Fe and FeSn, at 1.7 and 2.6 times the measured."}, "notes": ["BoltzTraP2 interpolated the bands from 213 irreducible k-points. The sums over the Fermi surface are at 300 K, without spin–orbit coupling. The plasma frequency is Drude's, unscreened. All electrons are taken to have one mean free path λ, which isn't calculated. Correlations that make electrons heavier are left out.", "These figures depend on the U, and this method can leave a real Mott insulator metallic.", "These are the figures of the magnetic order that is given, and can change much with that order.", "The remaining notes are on the crystal's structure and ground state.", "Nd is calculated as trivalent, with its 4f electrons held in the core, so their moment and levels are left out. Its PAW file is pslibrary's, regenerated with an added f projector that was set by agreement with VASP.", "r²SCAN+U can choose the wrong magnetic order, or give one to a crystal that really has none."], "caution": "The crystal's structure or ground state is in some doubt; see the notes after the results.", "values": {"plasma_frequency_eV": 0.7, "rms_fermi_velocity_1e5_m_per_s": 0.66, "resistivity_times_mean_free_path_1e-16_ohm_m2": 74.2, "lowest_plasma_frequency_eV": 0.58, "highest_plasma_frequency_eV": 0.76, "resistivity_times_mean_free_path_along_best_axis_1e-16_ohm_m2": 68.0, "resistivity_times_mean_free_path_along_worst_axis_1e-16_ohm_m2": 90.7, "spin_polarisation_of_current_percent": 24}, "structure": {"cell": {"a": 5.832, "c": 29.339}, "sites": [["Ba", "6c", 0, 0, 0.1309], ["Ba", "6c", 0, 0, 0.2769], ["Nd", "3a", 0, 0, 0], ["Mn", "3b", 0, 0, 0.5], ["Mn", "6c", 0, 0, 0.4127], ["O", "18h", 0.1458, 0.8542, 0.4592], ["O", "18h", 0.1545, 0.8455, 0.6184]], "relaxed_in": "r²SCAN+U (U = 1.7 eV on Mn)", "starting_structure": "a calculated one from the Materials Project"}, "ground_state": {"method": "r²SCAN+U", "program": "our DFT code", "energy_above_hull_meV_per_atom": 39, "magnetic_order_without_4f_moments": "ferromagnetic", "kind_of_order_is_decided_in_this_method": false}, "notes_on_the_results": {"notes": ["The plasma frequency is 0.76 eV in the ab plane and 0.58 along c, with a root mean square of 0.70.", "The resistivity times λ is 68.0 × 10⁻¹⁶ Ω m² in the ab plane and 90.7 along c, with a harmonic mean of 74.2.", "The mean plasma frequency is 0.55 eV for the majority spin and 0.43 eV for the minority spin, which add in squares. In these sums the two spins have 0.55 and 0.08 states per eV and atom, with root-mean-square velocities of 0.55 and 1.15 × 10⁵ m/s. With one relaxation time, the current's spin polarisation is 24%, in favour of the majority spin.", "The remaining notes are on the crystal's structure and ground state.", "The magnetic order is undecided, since the lowest states are too close to rank with confidence.", "The ground state's Fermi level lies about 0.1 eV below a gap of about 2.7 eV, with 1 hole between them for every 20 atoms. A functional without exact exchange, or a high symmetry, can spread out a carrier that the real crystal traps.", "The crystal comes out as a metal with its U, which suits insulators: a U favours moments, and an order of charges or orbitals that would open a gap can be missed."]}, "run_times": {"this_property": ["Our DFT code, r²SCAN+U single point with band energies, 5 runs (20 atoms, 392 k-points, spin-polarised): from 33 s (bands at 35 k-points) to 82 s (bands at 320 k-points) on 16 vCPUs (AMD EPYC), summing to 4.6 min.", "BoltzTraP2, band interpolation and Boltzmann transport, 3 runs (20 atoms): from 3 s (17 bands, 35 irreducible k-points) to 4 s (19 bands, 213 irreducible k-points) on 4 vCPUs (AMD EPYC), summing to 10 s.", "Together these used 75 vCPU-minutes."]}}